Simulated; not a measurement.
{"series": "Defects between the atoms in AlAs, at a charge of 0, as scatterers of heat", "what_changes": "the guest", "about": "These values are gathered from the members' own records, and the series may have further members that aren't given here. A pair of members is compared in the methods that have both. The methods disagree on it if two put it in opposite orders, each by more than any stated margin, and it's otherwise too close to tell if one is within that margin. Signs are counted likewise. A percentage is null where the mean size is within the margin. Agreement between methods doesn't show that they're right.", "quantities": [{"quantity": "the thermal resistivity that 1e20 defects per cm³ add at 300 K, in m K/kW", "methods_and_checks": ["Each value is from VASP's force constants in that method, our T-matrix for one defect, and phono3py's Boltzmann equation, with our own sum over the three lowest branches. HSE06 and PBEsol take part of their force constants from r²SCAN, so the three aren't independent. Scattering by free carriers is left out, and for dopants that give them the measured added resistivity is typically four times r²SCAN's. For other impurities r²SCAN's is typically off by a factor of 1.6, either way. Both missed our pass mark of 1.5. Defects nearly always lower the conductivity, so the tally of signs says little here."], "members": [{"member": "O", "note": "It's rough in r²SCAN and PBEsol, for a reason that its own record gives.", "r²SCAN": 12.5, "PBEsol": 11.3}, {"member": "Fe", "r²SCAN": 9.84, "HSE06": 9.28, "PBEsol": 11.7}, {"member": "Ni", "note": "It's rough in HSE06 and PBEsol, for a reason that its own record gives.", "r²SCAN": 17.2, "HSE06": 16.9, "PBEsol": 20.6}], "agreement": {"all methods": {"on_each_member's_sign": {"agree": 3, "disagree": 0}, "on_each_pair's_order": {"agree": 2, "disagree": 1}}, "PBEsol against r²SCAN": {"on_each_member's_sign": {"agree": 3, "disagree": 0}, "on_each_pair's_order": {"agree": 2, "disagree": 1}, "mean_difference": 1.35, "mean_absolute_difference_as_percent_of_the_mean_size": 16.3, "mean_absolute_difference_in_changes_between_members_as_percent_of_their_mean_size": 62.5}, "HSE06 against r²SCAN": {"on_each_member's_sign": {"agree": 2, "disagree": 0}, "on_each_pair's_order": {"agree": 1, "disagree": 0}, "mean_difference": -0.43, "mean_absolute_difference_as_percent_of_the_mean_size": 3.2, "mean_absolute_difference_in_changes_between_members_as_percent_of_their_mean_size": 3.5}}}, {"quantity": "the fall in the conductivity, as a mean over directions, at 300 K with 1e20 defects per cm³, in per cent", "methods_and_checks": ["Each value is from VASP's force constants in that method, our T-matrix for one defect, and phono3py's Boltzmann equation, with our own sum over the three lowest branches. HSE06 and PBEsol take part of their force constants from r²SCAN, so the three aren't independent. Scattering by free carriers is left out, and for dopants that give them the measured added resistivity is typically four times r²SCAN's. For other impurities r²SCAN's is typically off by a factor of 1.6, either way. Both missed our pass mark of 1.5. Defects nearly always lower the conductivity, so the tally of signs says little here."], "members": [{"member": "O", "note": "It's rough in r²SCAN and PBEsol, for a reason that its own record gives.", "r²SCAN": 55.6, "PBEsol": 44.3}, {"member": "Fe", "r²SCAN": 49.6, "HSE06": 48.0, "PBEsol": 45.2}, {"member": "Ni", "note": "It's rough in HSE06 and PBEsol, for a reason that its own record gives.", "r²SCAN": 63.2, "HSE06": 62.7, "PBEsol": 59.3}], "agreement": {"margin": 1.0, "all methods": {"on_each_member's_sign": {"agree": 3, "disagree": 0}, "on_each_pair's_order": {"agree": 2, "disagree": 0, "too_close_to_tell": 1}}, "PBEsol against r²SCAN": {"on_each_member's_sign": {"agree": 3, "disagree": 0}, "on_each_pair's_order": {"agree": 2, "disagree": 0, "too_close_to_tell": 1}, "mean_difference": -6.53, "mean_absolute_difference_as_percent_of_the_mean_size": 11.6, "mean_absolute_difference_in_changes_between_members_as_percent_of_their_mean_size": 54.4}, "HSE06 against r²SCAN": {"on_each_member's_sign": {"agree": 2, "disagree": 0}, "on_each_pair's_order": {"agree": 1, "disagree": 0}, "mean_difference": -1.05, "mean_absolute_difference_as_percent_of_the_mean_size": 1.9, "mean_absolute_difference_in_changes_between_members_as_percent_of_their_mean_size": 8.1}}}]}